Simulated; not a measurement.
{"formula": "MgNiRhO4", "space_group": "Imma", "property": "magnetic ground state among collinear orders", "method": {"name": "r²SCAN+U (U = 2.4 eV on Ni)", "program": "dft", "known_error": "On oxides and halides with a U in our tests, it told rightly whether a magnet has a net moment or is an antiferromagnet in 158 of 184, missed measured ordered moments by 0.3 μB on average, and gave an order to 10 of 11 that really have none. Its competing phases and elements may have used any of our builds. Put on one zero, their energies agreed within 0.13 meV per atom in nine of ten, but about one magnetic run in fifty ended in another state."}, "notes": ["The moments are spins alone, and a site's is that within a sphere whose radius is about 0.4 of its atom's shortest bond. That holds only a third to three quarters of a 4d or 5d ion's spin.", "A label such as O1 counts that element's sites, in the structure's order.", "The polarisation is averaged over about 0.1 eV."], "caution": "Some of these results are doubtful; see the notes after them.", "values": {"magnetic_order": "ferrimagnetic", "kind_of_order_is_decided_in_this_method": true, "net_moment_μB_per_formula_unit": 1.0, "magnetisation_T": 0.16, "site_moments_μB": {"Ni": 1.56, "Rh": -0.42, "O1": -0.06}, "spin_polarisation_at_fermi_level_percent": 100, "whole_band_gap_of_the_insulating_spin_eV": 2.11, "list_of_orders": [{"order": "parallel spins on Ni with Rh opposed", "energy_meV_per_magnetic_atom": 0}, {"order": "spins opposed in all of the Ni–Ni pairs at 2.94 Å, all at 5.21 Å and none at 6.02 Å (0.2 μB on Rh)", "energy_meV_per_magnetic_atom": 38}, {"order": "spins opposed in half of the Ni–Ni pairs at 2.94 Å, half at 5.21 Å and all at 6.02 Å", "energy_meV_per_magnetic_atom": 38}, {"order": "spins opposed in all of the Ni–Ni pairs at 2.94 Å, all at 5.21 Å and none at 6.02 Å (no moment on Rh)", "energy_meV_per_magnetic_atom": 41}]}, "structure": {"cell": {"a": 5.875, "b": 6.025, "c": 8.495}, "sites": [["Mg", "4e", 0, 0.25, 0.6358], ["Ni", "4c", 0.25, 0.25, 0.25], ["Rh", "4a", 0, 0, 0], ["O", "8h", 0, 0.0217, 0.2328], ["O", "8i", 0.2294, 0.25, 0.0028]], "relaxed_in": "r²SCAN+U (U = 2.4 eV on Ni)", "starting_structure": "a calculated one from the Alexandria database"}, "ground_state": {"method": "r²SCAN+U", "program": "dft", "energy_above_hull_meV_per_atom": 50}, "notes_on_the_results": {"notes": ["By their coarse meshes of k-points, the list's energies can be several meV off.", "This is the lowest state found from 13 collinear starts. The list's distances and energies, per Ni, are from rougher runs with fewer k-points, on the structure relaxed from parallel spins. With the two compared states relaxed and with the full k-points, the best other state whose large spins aren't parallel (spins opposed in half of the pairs at 2.94 Å, half at 5.21 Å and all at 6.02 Å) lies 27 meV per Ni higher. The list leaves out further states, from +46 up.", "The electrons with a U may settle in several states, and this is the lowest that a search found in this cell.", "It is a half-metal, with its gap in the minority spin.", "The crystal comes out as a metal with its U, which suits insulators: a U favours moments, and an order of charges or orbitals that would open a gap can be missed.", "The ground state leaves out spin–orbit coupling, which is strong on Rh, and can change or remove the moments, and with them the order and any gap."]}}